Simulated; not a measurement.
{"property": "capture of carriers at a defect's level", "host": "β-Si₃N₄", "formula": "Si3N4", "space_group": "P6_3/m", "defect": "Ge on a site of Si next to Ge on a site of Si", "symbol": "Ge_Si–Ge_Si", "level": "(-1/-2)", "method": "Every value is calculated by DFT, and not measured, in our plane-wave PAW DFT code. Each is under its method's name: the screened hybrid HSE06; DD-r²SCAN, which is r²SCAN with a share of 1/ε∞ = 0.248 of unscreened exact exchange; the middle-range hybrid HISS; or plain r²SCAN, whose gap is too narrow. The cell has 168 sites, on r²SCAN's lattice, with one mean-value k-point and smooth cutoffs centred on 480 eV (HSE06 and HISS) and 510 eV (DD-r²SCAN and r²SCAN). Each charge's start came from a search of many sites, shapes and spins in r²SCAN and HSE06, on an earlier build. HSE06 relaxed those starts. To find two states that a downhill path joins, one charge's structure is then given the other charge and relaxed. Each method relaxed both states at those spins, and followed each along the line through the minima, with closed shells kept unpolarised. Lower electronic states were searched for at both minima's structures, and not at the other points. The points take a looser SCF tolerance than the default, which moved a test's energy by under 0.2 meV. Where the carrier leaves its orbital on the defect, the difference of the two curves is extended as a straight line. Levels have Kumagai and Oba's correction (Phys. Rev. B 89, 195205), and count from that method's own band edges. The ions beyond the cell are added, as a second vibration that a point charge displaces, to the relaxation energies, Huang–Rhys factors, light, barriers and cross-sections. Cross-sections follow Alkauskas, Yan and Van de Walle (Phys. Rev. B 90, 075202), on each method's anharmonic curves. All take HSE06's electron–phonon coupling with the bands within 26 meV of the edge, uncorrected for the cell's charge, and a point charge's Sommerfeld factor at HSE06's harmonic mean mass. That analysis is by our own code. There is no spin–orbit coupling, dispersion term, vibrational entropy or narrowing of the gap by vibrations.", "lab_check": {"result": "This kind missed most of the marks that were set before it was compared with measurements. Only its levels passed. The figures are HSE06's, mostly for Si, Ge and GaN, and no gate oxide or silicon nitride was checked.", "levels": "Passed in HSE06 and DD-r²SCAN, and missed in the other two. 55 of 57 were found, and missed by 0.13 eV on average (10% of the gap), and by up to 0.67. DD-r²SCAN's missed by 0.13, HISS's by 0.18 and r²SCAN's by 0.28. Differences within a host missed by 0.14 eV, which is 90% of their mean size, though those over 0.2 eV had the right sign in 93% of pairs. The only three in oxides (Ga₂O₃ and ZnO) were all about 0.4 eV too shallow (34 to 71% of their depth). HSE06's gaps of GaN and AlN are 8% too narrow, and the other hybrids' 5 to 16% too wide. Oxides' gaps may be further off.", "relaxation_energies": "Missed. 20 were too large by 0.17 eV on average (53% of the measured mean), as an offset and not a factor, and the other hybrids' were larger still. In GaN about 0.07 eV of that comes from how the measured ones are defined. Changes within a host were good to 28%, and those over 0.1 eV had the right sign in 96% of pairs. Ten phonon energies were 37% too low, largely as they leave out the ions beyond the cell.", "light": "Missed. All 16 energies were too low, by 0.45 eV on average (17%; DD-r²SCAN's missed by 12% and HISS's by 11%) and by up to 1.3 in ZnO, though changes over 0.2 eV within a host all had the right sign. Ten widths in GaN were within 11% on average, but their order was unreliable.", "cross_sections": "Missed badly. 30 of 44 got a value. The 16 that release under three times their relaxation energy were off by a median factor of 10, and by up to 10⁵. The other 14 were off by a median factor of about 6,000, and by up to 10¹⁰ or more, nearly all too low, as were all 7 at attractive centres.", "barriers": "Missed. The cross-sections' own had a value for only 11, which missed by 0.02 eV on average, or as much as their size. Of the 16 classical barriers on the curves, 8 were under 0.1 eV, and the rest were 0.12 to 2.3 eV. So a high barrier or a small cross-section here doesn't show that the real capture is slow."}, "known_error": "A random sample, of 69 levels of 25 defects, was repeated in HSE06 in a cell about twice as large, at one k-point. In gaps over 2 eV the levels moved by 0.3% of the gap on average, the relaxation energies by 1.5% of their mean and the barriers by 5% of theirs. In narrower gaps those were 1.3%, 7% and 27%, the last mostly in a few cases. Cross-sections typically moved under twofold, but at worst by over 10⁵ (in Ge). By the later, fuller set of those repeats, about one in nine distances between the minima, and one in seven Huang–Rhys factors, moved by 10% or more. Searching 26 crossings in all coordinates changed their barriers by about 20% of their mean, and lowered 5 by over 0.1 eV. In a small cell, VASP's HSE06 repeated 172 sums of the two relaxation energies to 0.3% of their mean in the wider gaps, and to 0.5% in the narrower. In one more it ended in another electronic state, and was 55% higher. A barrier that rests on an extended curve is rough. Searching 61 defects again, with three times the random moves, found a lower state at 7 of their 183 stable charges (4%).", "definitions": "Q is the mass-weighted distance along the straight line from the higher charge's minimum (x = 0) to the lower's (x = 1). A charge's relaxation energy is its energy at the other's structure above its own minimum. Its phonon energy is from the cell's curvature along Q about that minimum, and its Huang–Rhys factor counts the phonons in its relaxation. A barrier on the curves is the least classical energy at which the two states meet, with the carrier at its band's edge. Tunnelling or a crossing off the line can make a real activation energy far lower, and a repulsive centre's field adds to it. Marcus's is (released − λ)²/4λ, for the mean relaxation energy λ, where the two are within twofold. A capture is inverted if it releases more than the final charge's relaxation energy. Light's energies are vertical ones, between the level and that band's edge. They're given where they lie in the gap and both charges keep the carrier on the defect, and don't show that it glows. A width is at half height, for a Gaussian. It takes one vibration along the line for all those in the cell, and so is narrower than they would give wherever soft and stiff ones both take part. A cross-section is for direct capture by many phonons alone, into one final structure, and is the coefficient over √(3kT/m), with the density-of-states mass. It leaves out capture through excited or hydrogen-like states, other vibrations, Auger capture and light, so a real one can be far larger. The carrier is taken to be in its band, though many oxides trap holes by themselves. A host's atom between the sites, with an empty site beside it, has sometimes just swung aside by about 1 Å, with its bonds whole. A small v is a vacancy.", "notes_with_values_in_HSE06_unless_they_name_another_method": ["Some of these results are doubtful; see the notes after them."], "band_gap_eV": {"HSE06": 5.77, "DD-r²SCAN": 6.95, "HISS": 6.62, "r²SCAN": 4.99}, "level_above_valence_band_eV": {"HSE06": 3.2, "DD-r²SCAN": 3.87, "HISS": 3.85, "r²SCAN": 2.54}, "distance_between_the_minima_u½Å": {"HSE06": 4.27, "DD-r²SCAN": 4.21, "HISS": 4.35, "r²SCAN": 4.04}, "longest_move_of_an_atom_Å": {"HSE06": 0.48, "DD-r²SCAN": 0.47, "HISS": 0.49, "r²SCAN": 0.45}, "part_of_each_relaxation_energy_from_ions_beyond_the_cell_eV": 0.21, "states": [{"charge": -1, "net_spin_μB": 1, "structure_in_HSE06": "One Ge lies on a 4-fold site of Si, with 4 N at 1.79 to 1.84 Å. One Ge lies between the sites, with 3 N at 1.83 to 1.85 Å. A 4-fold site of Si is empty, 2.86 Å from the Ge and 1.17 Å from the Ge. Those two atoms are 3.13 Å apart.", "relaxation_energy_eV": {"HSE06": 1.18, "DD-r²SCAN": 1.25, "HISS": 1.31, "r²SCAN": 1.08}, "phonon_energy_meV": {"HSE06": 20, "DD-r²SCAN": 21, "HISS": 20, "r²SCAN": 20}, "Huang_Rhys_factor": {"HSE06": 51.0, "DD-r²SCAN": 52.0, "HISS": 56.0, "r²SCAN": 45.0}}, {"charge": -2, "net_spin_μB": 0, "structure_in_HSE06": "One Ge lies on a 4-fold site of Si, with 4 N at 1.77 to 1.87 Å. One Ge lies between the sites, with 3 N at 1.94 to 2.00 Å. A 4-fold site of Si is empty, 2.79 Å from the Ge and 1.66 Å from the Ge. Those two atoms are 3.27 Å apart.", "relaxation_energy_eV": {"HSE06": 1.53, "DD-r²SCAN": 1.58, "HISS": 1.66, "r²SCAN": 1.43}, "phonon_energy_meV": {"HSE06": 26, "DD-r²SCAN": 26, "HISS": 26, "r²SCAN": 26}, "Huang_Rhys_factor": {"HSE06": 53.0, "DD-r²SCAN": 54.0, "HISS": 57.0, "r²SCAN": 49.0}}], "electron_capture": {"reaction": "Ge_Si–Ge_Si(-1) + e⁻ → Ge_Si–Ge_Si(-2)", "centre": "repulsive", "energy_released_eV": {"HSE06": 2.57, "DD-r²SCAN": 3.08, "HISS": 2.78, "r²SCAN": 2.45}, "barrier_rests_on_an_extended_curve_in": "DD-r²SCAN", "Marcus's_barrier_eV": {"HSE06": 0.27, "DD-r²SCAN": 0.49, "HISS": 0.28, "r²SCAN": 0.28}, "emitted_light_eV": {"HSE06": 1.04, "DD-r²SCAN": 1.5, "HISS": 1.12, "r²SCAN": 1.02}, "its_width_at_0_K_eV": {"HSE06": 0.58, "DD-r²SCAN": 0.6, "HISS": 0.6, "r²SCAN": 0.57}, "absorbed_light_that_frees_the_carrier_eV": {"HSE06": 3.75, "DD-r²SCAN": 4.33, "HISS": 4.09, "r²SCAN": 3.53}, "direct_multiphonon_cross_section_at_300_K_cm²": {"HSE06": 1.2e-19, "DD-r²SCAN": 3.4e-21, "HISS": 8.6e-20, "r²SCAN": 1e-19}, "its_range_among_the_hybrids_in_decades": 1.5, "in_HSE06": {"coupling_eV_per_u½Å": 0.0088, "coupling_taken_at": "Ge_Si–Ge_Si(-2)", "Sommerfeld_factor_at_300_K": 0.0019, "coefficient_at_300_K_cm³_per_s": 1.6e-12, "cross_section_cm²": {"150 K": 3.6e-21, "450 K": 6.8e-19}, "its_activation_energy_near_300_K_eV": 0.12}}, "hole_capture": {"reaction": "Ge_Si–Ge_Si(-2) + h⁺ → Ge_Si–Ge_Si(-1)", "centre": "attractive", "energy_released_eV": {"HSE06": 3.2, "DD-r²SCAN": 3.87, "HISS": 3.85, "r²SCAN": 2.54}, "barrier_rests_on_an_extended_curve_in": "HSE06, DD-r²SCAN, HISS and r²SCAN", "barrier_on_the_curves_eV": {"r²SCAN": "0.5 to 1.2, by where the extension begins"}, "Marcus's_barrier_eV": {"HSE06": 0.63, "DD-r²SCAN": 1.06, "HISS": 0.94, "r²SCAN": 0.33}, "emitted_light_eV": {"HSE06": 2.01, "DD-r²SCAN": 2.62, "HISS": 2.53, "r²SCAN": 1.45}, "its_width_at_0_K_eV": {"HSE06": 0.5, "DD-r²SCAN": 0.51, "HISS": 0.52, "r²SCAN": 0.47}, "absorbed_light_that_frees_the_carrier_eV": {"HSE06": 4.72, "DD-r²SCAN": 5.45, "HISS": 5.51, "r²SCAN": 3.97}, "doubts_on_the_cross_section": "An attractive centre often captures much faster through its hydrogen-like states.", "direct_multiphonon_cross_section_at_300_K_cm²": {"HSE06": 1.2e-21, "DD-r²SCAN": "under 1e-24", "HISS": "under 1e-24"}, "in_HSE06": {"coupling_eV_per_u½Å": 0.02, "coupling_taken_at": "Ge_Si–Ge_Si(-1)", "Sommerfeld_factor_at_300_K": 41.0, "coefficient_at_300_K_cm³_per_s": 1.4e-14, "cross_section_cm²": {"150 K": 4.6e-22, "450 K": 4.4e-21}, "its_activation_energy_near_300_K_eV": 0.06}}, "agreement_between_methods": {"the_level_lies": {"in the gap's upper half": "HSE06, DD-r²SCAN, HISS and r²SCAN"}, "the_lower_barrier_on_the_curves_is": {"the electron's": "HSE06, DD-r²SCAN and HISS"}, "the_electron's_capture_is": {"inverted": "HSE06, DD-r²SCAN, HISS and r²SCAN"}, "the_hole's_capture_is": {"inverted": "HSE06, DD-r²SCAN, HISS and r²SCAN"}, "range_of_λ_among_the_hybrids_as_percent_of_its_mean": 9}, "atoms_in_HSE06": {"orbital_that_takes_the_carrier": "By Löwdin's projections at x = 0.5 and one k-point, which can make like atoms differ, it has 57% on Ge2 (mostly p), 12% on N4 (mostly p), 7% on N7 (mostly p) and 7% on N2 (mostly p), and 2% on the half of the atoms that is furthest from the defect.", "bonds_and_near_distances_that_change_most_Å_from_-1_to_-2": ["N7–Ge2 1.845 → 1.998", "N2–Ge2 1.832 → 1.967", "N4–Ge2 1.830 → 1.943", "N7–Si1 1.714 → 1.685", "N6–Ge1 1.843 → 1.870", "Si2–N4 1.712 → 1.687"], "columns": "atom | place at x = 0, in Å from the defect's middle | move to x = 1, in Å | moments at x = 0 and 1, in μB | Bader charges likewise", "nearest_atoms": ["Ge1 | 0.35 -0.18 1.92 | -0.01 0.02 -0.07 | 0.01 0.00 | 2.28 2.26", "Ge2 | -0.69 0.38 -0.98 | -0.44 0.18 0.00 | 0.48 0.00 | 1.64 1.16", "N1 | 1.77 -1.27 -0.93 | 0.05 -0.03 0.01 | 0.00 0.00 | -2.30 -2.30", "N2 | 0.24 0.91 0.51 | -0.07 0.00 -0.05 | 0.08 0.00 | -1.91 -1.94", "N3 | 1.79 -1.28 1.99 | 0.00 0.01 -0.01 | 0.00 0.00 | -2.15 -2.16", "N4 | -1.14 -1.40 -0.94 | 0.02 0.01 0.00 | 0.12 0.00 | -2.14 -2.22", "N5 | -1.12 -1.27 1.95 | 0.01 -0.02 -0.01 | 0.00 0.00 | -2.19 -2.19", "N6 | 0.29 0.80 3.48 | 0.00 -0.01 -0.02 | 0.00 0.00 | -2.18 -2.19", "N7 | 0.23 0.88 -2.50 | -0.06 0.00 0.04 | 0.08 0.00 | -2.15 -2.22", "N8 | -0.66 3.02 -0.96 | 0.05 0.09 0.00 | 0.05 0.00 | -2.38 -2.39", "Si1 | 0.16 2.59 -2.45 | 0.01 -0.03 0.02 | 0.01 0.00 | 3.19 3.19", "Si2 | -1.93 -1.81 0.52 | 0.03 -0.01 -0.03 | 0.01 0.00 | 3.19 3.19"]}, "curves_in_HSE06": {"columns": "x | Q in u½Å | the cell's energy in eV above its own minimum, of Ge_Si–Ge_Si(-1) | of Ge_Si–Ge_Si(-2). Brackets mark a point that the curve leaves out, as one charge's electrons are changing their state there or before it, and a dash one that wasn't obtained.", "points": ["-2.17 | -9.29 | (1.915) | –", "-0.92 | -3.92 | 0.525 | (3.769)", "-0.39 | -1.68 | 0.115 | 2.363", "0.00 | 0.00 | 0.000 | 1.322", "0.25 | 1.07 | 0.056 | 0.771", "0.50 | 2.14 | 0.233 | 0.351", "0.75 | 3.21 | 0.539 | 0.089", "1.00 | 4.27 | 0.974 | 0.000", "1.31 | 5.62 | 1.670 | 0.140", "1.65 | 7.06 | (2.347) | 0.591", "2.01 | 8.60 | – | 1.381", "2.41 | 10.31 | – | 2.569"]}, "host_crystal": {"primitive_cell_Å": ["0.0000 0.0000 -2.9061", "3.8027 -6.5865 0.0000", "-7.6055 0.0000 0.0000"], "supercell_matrix": [[0, 2, 1], [0, 1, -1], [-4, -1, 0]], "nearest_image_Å": 13.2, "means_over_directions_in_r²SCAN": {"optical_permittivity": 4.02, "static_permittivity": 7.75, "mean_longitudinal_optical_phonon_meV": 130}, "masses_of_one_band_and_valley_in_HSE06": {"electron": {"density_of_states": 0.71, "harmonic_mean": 0.47}, "hole": {"density_of_states": 1.0, "harmonic_mean": 0.96}}}, "notes_on_the_results": {"notes_with_values_in_HSE06_unless_they_name_another_method": ["This Ge_Si–Ge_Si(-1) lies 0.59 eV above the lowest that was found at that charge, and so is metastable. The level between the two charges' lowest states is at 3.78 eV from the valence band's edge.", "In Ge_Si–Ge_Si(-1), Ge has left its site.", "Ge_Si–Ge_Si(-1) is never the lowest charge (a negative U), by at least 0.87 eV: 0 and -2 are equal at 4.66 eV from the valence band's edge.", "In Ge_Si–Ge_Si(-2), Ge has left its site.", "In r²SCAN the range of the hole's barrier includes an extension from a point at which two orbitals seem to mix, which tends to be too high."]}, "run_times": ["HSE06 relaxation and search for lower electronic states in our DFT code, 4 runs (168 atoms): 16 to 35 s each on one H100.", "HSE06 in our DFT code: both charges' relaxations, the points of both curves, and the searches for lower electronic states (168 atoms): 147 s on one H100.", "HSE06 relaxation of the perfect supercell, and band edges in the primitive cell, in our DFT code (168 atoms): 27 s on one H200.", "HSE06 electron–phonon couplings with the band edges in our DFT code (168 atoms): 97 s on one H100.", "DD-r²SCAN in our DFT code: both charges' relaxations, the points of both curves, and the searches for lower electronic states (168 atoms): 147 s on one H100.", "DD-r²SCAN relaxation of the perfect supercell, and band edges in the primitive cell, in our DFT code (168 atoms): 17 s on one H200.", "HISS in our DFT code: both charges' relaxations, the points of both curves, and the searches for lower electronic states (168 atoms): 165 s on one H100.", "HISS relaxation of the perfect supercell, and band edges in the primitive cell, in our DFT code (168 atoms): 37 s on one H200.", "r²SCAN in our DFT code: both charges' relaxations, the points of both curves, and the searches for lower electronic states (168 atoms): 491 s on 32 vCPUs (Intel Xeon 6975P-C).", "r²SCAN relaxation of the perfect supercell, and band edges in the primitive cell, in our DFT code (168 atoms): 12 s on 32 vCPUs (AMD EPYC)."]}